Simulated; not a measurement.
{"formula": "RhPt4In", "space_group": "C2/m", "property": "plasma frequency and Fermi velocity", "method": {"name": "r²SCAN", "program": "The DFT code and BoltzTraP2 26.3.1", "known_error": "In our tests on 28 metals, its plasma frequencies missed the measured ones by 13% in the median and were mostly too high, most of all in the magnets Fe and FeSn, at 1.7 and 2.6 times the measured."}, "notes": ["BoltzTraP2 interpolated the bands from 4730 irreducible k-points. The sums over the Fermi surface are at 300 K, without spin–orbit coupling. The plasma frequency is Drude's, unscreened. All electrons are taken to have one mean free path λ, which isn't calculated. Correlations that make electrons heavier are left out."], "values": {"plasma_frequency_eV": 4.38, "rms_fermi_velocity_1e5_m_per_s": 3.29, "resistivity_times_mean_free_path_1e-16_ohm_m2": 9.45, "lowest_plasma_frequency_eV": 3.62, "highest_plasma_frequency_eV": 4.87, "resistivity_times_mean_free_path_along_best_axis_1e-16_ohm_m2": 8.04, "resistivity_times_mean_free_path_along_worst_axis_1e-16_ohm_m2": 12.8}, "structure": {"cell": {"a": 8.814, "b": 3.996, "c": 5.585, "beta": 107.23}, "sites": [["Rh", "2a", 0, 0, 0], ["Pt", "4i", 0.3328, 0, 0.1605], ["Pt", "4i", 0.3336, 0, 0.6723], ["In", "2c", 0, 0, 0.5]], "relaxed_in": "r²SCAN", "starting_structure": "a calculated one from the Alexandria database"}, "ground_state": {"method": "r²SCAN", "program": "dft", "energy_above_hull_meV_per_atom": 54, "magnetic_order": "none"}, "notes_on_the_results": {"notes": ["The plasma frequency is 4.87 eV normal to the ab plane, 4.55 along b and 3.62 along a, with a root mean square of 4.38. On their own k-mesh, these sums have 1.06 states per eV and atom at the Fermi level.", "The resistivity times λ is 8.04 × 10⁻¹⁶ Ω m² normal to the ab plane, 8.69 along b and 12.8 along a, with a harmonic mean of 9.45."]}, "run_times": {"this_property": ["r²SCAN single point with band energies, 10 runs (6 atoms, 480 k-points): from 5 s (bands at 320 k-points) to 14 s (bands at 1,577 k-points) on 16 vCPUs, summing to 94 s.", "BoltzTraP2, band interpolation and Boltzmann transport, 3 runs (6 atoms, 6 bands): from 5 s (262 irreducible k-points) to 14 s (1,690 irreducible k-points) on 4 vCPUs (AMD EPYC), summing to 26 s.", "BoltzTraP2, band interpolation and Boltzmann transport (6 atoms, 6 bands, 4,730 irreducible k-points): 90 s on 32 vCPUs (AMD EPYC).", "Together these used 75 vCPU-minutes."]}}